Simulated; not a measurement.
{"what": "The least recoil energy that knocks H off a surface, as in sputtering and in the ion step of plasma atomic layer etching", "surface": "Si(111), with one H on each top Si atom, then modified (added HF: 1 in the cell, or 0.9 per nm²)", "kick": "It's given to the H atom, along the outward normal.", "series": "Other records change the material, its ending, the modifier, its coverage, the kicked atoms or the angle.", "method": "Born–Oppenheimer molecular dynamics in plane-wave PAW DFT, with r²SCAN in VASP, a cutoff of 400 eV and no dipole correction. It has a shifted 2×2 mesh, Gaussian smearing of 0.08 eV, whose free energy it follows, and the PAW files F, H and Si.", "search": "The kicked atoms are given one common velocity, and the rest start still, at 0 K. Velocity Verlet moves them on VASP's forces, with no thermostat and a time step that keeps each move under about 0.1 Å. As bonds stretch, the electrons are solved again from spin-polarised starts, and a lower state is taken. A trial near the threshold then goes back to about where that state became the lower. The energy that it still gains is added to the outward motion of the kicked atoms and their ligands. A trial ends once the leading atom has turned back, or has come clear, with whatever it carries, by 2.5 Å more than the covalent radii's sum and at least 4 Å, or by 0.8 Å less once it's over the whole slab and pulled by under 0.2 eV/Å. One that does neither in 1.6 ps or 700 steps, or that nears the slab's next image, counts as not leaving. One that is clear counts as leaving if it has energy to spare. That is its kinetic energy along the normal, less the binding that remains and the numerical drift of the total energy, of which a hot molecule, or one with atoms that weren't kicked, is charged only its rise's share. The binding comes from the slab and the fragment calculated apart, each neutral and as it stands. Kicks are tried until one that takes it off and one that doesn't lie within 6%. That assumes that a stronger kick never does less, which can fail where the atom runs into others or can take them with it. Where that seemed likely, a weaker kick was tried too.", "limits": "This is one site and one direction, and counts only the first flight. What leaves is taken to be neutral, and the electrons stay in their lowest state that was found. Their total spin is free to change, which a real flight may be too quick for, and would then cost more. There are no vibrations, which would spread the threshold, and no spin–orbit coupling, which would lower it for a heavy open-shell atom. It isn't the ion energy at which sputtering begins, since an ion passes on only part of its energy, and that has to be turned outwards.", "check_against_measurements": "Three thresholds in r²SCAN were checked against electron-beam damage. A threshold's largest part is the energy to free an atom, which was checked by 24 elements' cohesive energies, without zero-point or spin–orbit terms. In r²SCAN those are a mean of 0.36 eV (6%) off, and the differences between elements 0.51 eV (25%), of which 94% have the right sign. The three thresholds meet the marks that were set beforehand, but those differences miss theirs, of 20%, so a comparison between elemental solids is rough. Its bonds to other elements weren't checked.", "slab": "FH₁₉Si₅₄, over 115 Å². The slab was cut from the bulk crystal, with 3 bilayers and an H-capped back. The lowest bilayer and its H are held. The modified layer is the lowest, in r²SCAN+rVV10 in our DFT code, of those that learned potentials proposed after 3,942 trial structures. A plasma leaves a layer that is less ordered, and often thicker. Its lattice is r²SCAN+rVV10's, from our DFT code. Its free atoms were relaxed in r²SCAN in VASP, to a largest force of 0.04 eV/Å.", "threshold_in_r²SCAN": {"eV": 3.55, "between_eV": [3.457, 3.647], "found": "as the middle of those two kicks, to within 2.7%", "the_H_leaves_just_above_it_as": "H", "ratio_to_the_frozen_removal_energy": 1.03}, "the_kicked_atoms": {"about": "In r²SCAN, before the kick. Bonds are judged by distance, up to 1.25 times the covalent radii's sum, but none is counted between a compound's cations, and only one for an H on a non-metal. Bader's charges scatter by about 0.1 e between like atoms, and divide a bond between the host's own atoms unreliably.", "kicked_mass_Da": 1.0, "depth_of_the_H_under_the_highest_atom_Å": 0.69, "bonds_to_the_rest_Å": {"H–Si": [1.5]}, "Bader_charges_e": {"the_kicked_H": -0.6, "mean_of_the_atoms_that_hold_it": {"Si": 0.69}}, "the_slab's_gap_on_these_k_points_eV": 1.51}, "frozen_removal_energy": {"about": "The energy to take the kicked atoms far away with every atom frozen, theirs and the slab's, as single points on the r²SCAN structure. The slab and the free atoms are each neutral, and each the lowest that a few starting spins led to. The other methods start from r²SCAN's electronic states, and only rVV10 has long-range dispersion. Nothing relaxes, so it's more than a desorption energy.", "eV": {"r²SCAN": 3.46, "r²SCAN+rVV10": 3.48, "PBEsol": 3.48, "RPBE": 3.31, "HSE06": 3.45}, "the_methods": "agree that it costs energy", "spread_eV": 0.17, "spread_%_of_r²SCAN's": 4.9, "moments_in_r²SCAN_μB": {"free H": 1, "the slab that is left": 1.0}}, "trials_in_r²SCAN": [{"kick_eV": 3.457, "outcome": "the H turned back", "after_fs": 44, "steps_calculated": 47, "highest_rise_Å": 2.22, "gained_by_changes_of_spin_state_eV": 0.04, "drift_of_the_total_energy_%_of_the_kick": -0.1}, {"kick_eV": 3.647, "outcome": "H leaves", "after_fs": 36, "steps_calculated": 38, "highest_rise_Å": 3.14, "kinetic_energy_along_the_normal_eV": 0.11, "binding_that_remains_eV": 0.02, "spare_eV": 0.1, "gained_by_changes_of_spin_state_eV": 0.01, "drift_of_the_total_energy_%_of_the_kick": -0.1}, {"kick_eV": 5.148, "outcome": "H leaves", "after_fs": 11, "steps_calculated": 27, "highest_rise_Å": 2.4, "kinetic_energy_along_the_normal_eV": 1.71, "binding_that_remains_eV": 0.07, "spare_eV": 1.63, "gained_by_changes_of_spin_state_eV": 0.01, "drift_of_the_total_energy_%_of_the_kick": 0.0}], "the_slowest_flight_that_left": {"about": "In r²SCAN, after the kick of 3.647 eV. The rise, the kinetic energy and the pull are along the normal, for the centre of mass of the kicked atoms with any ligands that hung on them, less any that have broken away. Their moment is that within the PAW spheres, which hold only part of it.", "columns": ["fs", "rise_Å", "kinetic_energy_eV", "the_cell's_potential_energy_eV", "pull_back_eV_per_Å", "moment_μB"], "rows": [[2.15, 0.53, 2.58, 1.07, 2.87, 0.0], [4.97, 1.05, 1.17, 2.44, 2.4, 0.0], [9.24, 1.56, 0.5, 3.08, 0.79, 0.32], [15.44, 2.06, 0.24, 3.34, 0.31, 0.36], [23.7, 2.55, 0.15, 3.44, 0.11, 0.38], [34.2, 3.07, 0.11, 3.48, 0.04, 0.38]], "hardest_pull_eV_per_Å": 2.88, "at_a_rise_of_Å": 0.62, "as_H_comes_clear": {"angle_from_the_normal_deg": 27, "kinetic_energy_of_its_sideways_motion_eV": 0.03, "kinetic_energy_of_the_slab_eV": 0.03, "largest_move_of_an_atom_of_the_slab_Å": 0.09}}, "least_energy_of_a_particle_that_could_give_the_kick": {"about": "By the kinematics of one elastic head-on collision, from the r²SCAN threshold. They hold only for one direct hit from behind the atom, as by an electron that has crossed a thin foil, and aren't thresholds for a plasma's ions.", "an_ion_eV": {"He": 5.53, "Ne": 19.6, "Ar": 37.0, "Kr": 75.6, "Xe": 117.0}, "an_electron_keV": 1.63}, "tests_of_the_method": {"The frozen removal energy in r²SCAN on a Γ-centred 3×3 mesh": {"eV": 3.46, "difference_eV": 0.0, "difference_%": 0.0}}, "structure": {"about": "In Å, with atoms counted from 0.", "cell": [[11.531, 0.0, 0.0], [-5.766, 9.986, 0.0], [0.0, 0.0, 24.8]], "symbols": ["Si", "Si", "Si", "Si", "Si", "Si", "Si", "Si", "Si", "Si", "Si", "Si", "Si", "Si", "Si", "Si", "Si", "Si", "H", "H", "H", "H", "H", "H", "H", "H", "H", "Si", "Si", "Si", "Si", "Si", "Si", "Si", "Si", "Si", "Si", "Si", "Si", "Si", "Si", "Si", "Si", "Si", "Si", "Si", "Si", "Si", "Si", "Si", "Si", "Si", "Si", "Si", "Si", "Si", "Si", "Si", "Si", "Si", "Si", "Si", "Si", "H", "H", "H", "H", "H", "H", "F", "H", "H", "H", "H"], "positions": [[1.922, 7.767, 3.496], [5.766, 1.11, 3.496], [3.844, 4.438, 3.496], [5.766, 7.767, 3.496], [9.609, 1.11, 3.496], [7.687, 4.438, 3.496], [-1.922, 7.767, 3.496], [1.922, 1.11, 3.496], [0.0, 4.438, 3.496], [0.0, 6.658, 4.28], [3.844, 0.0, 4.28], [1.922, 3.329, 4.28], [3.844, 6.658, 4.28], [7.687, 0.0, 4.28], [5.766, 3.329, 4.28], [-3.844, 6.658, 4.28], [0.0, 0.0, 4.28], [-1.922, 3.329, 4.28], [1.922, 7.767, 2.0], [5.766, 1.11, 2.0], [3.844, 4.438, 2.0], [5.766, 7.767, 2.0], [9.609, 1.11, 2.0], [7.687, 4.438, 2.0], [-1.922, 7.767, 2.0], [1.922, 1.11, 2.0], [0.0, 4.438, 2.0], [3.843, 6.657, 6.635], [7.685, 0.002, 6.635], [5.763, 3.329, 6.629], [-3.858, 6.667, 6.622], [-5.765, 9.988, 6.635], [-1.923, 3.314, 6.622], [0.013, 6.667, 6.622], [3.843, 0.003, 6.63], [1.922, 3.33, 6.63], [1.918, 5.545, 7.421], [-0.005, 8.877, 7.421], [3.843, 2.22, 7.422], [5.769, 5.546, 7.422], [3.843, 8.878, 7.419], [7.686, 2.225, 7.422], [-1.922, 5.549, 7.332], [-3.839, 8.876, 7.422], [0.001, 2.226, 7.421], [5.782, 5.554, 9.771], [3.843, 8.879, 9.77], [7.699, 2.234, 9.771], [-1.923, 5.55, 11.181], [-3.839, 8.862, 9.771], [-0.013, 2.234, 9.771], [1.904, 5.554, 9.771], [-0.006, 8.862, 9.771], [3.843, 2.221, 9.773], [3.843, 4.45, 10.515], [1.923, 7.77, 10.533], [5.773, 1.106, 10.516], [7.582, 4.38, 10.733], [5.763, 7.77, 10.533], [9.608, 1.11, 10.533], [0.104, 4.38, 10.732], [-1.923, 7.89, 10.733], [1.912, 1.106, 10.516], [1.92, 7.769, 12.027], [5.782, 1.101, 12.008], [5.765, 7.769, 12.027], [0.573, 4.109, 12.127], [-1.922, 8.431, 12.127], [1.903, 1.101, 12.008], [-1.924, 5.55, 12.814], [-1.923, 5.55, 8.836], [9.609, 1.113, 12.027], [7.113, 4.109, 12.127], [3.843, 4.461, 12.008]], "held_atoms": [0, 1, 2, 3, 4, 5, 6, 7, 8, 9, 10, 11, 12, 13, 14, 15, 16, 17, 18, 19, 20, 21, 22, 23, 24, 25, 26], "kicked_atoms": [66], "direction_of_the_kick": [0, 0, 1], "moves_of_over_0.2_Å_by_the_end_of_the_trial_at_3.647_eV": {"H 66": [-0.7, 0.4, 3.14]}}, "run_times": ["r²SCAN relaxation in VASP (74 atoms): 497 s on 32 vCPUs (AMD EPYC).", "single point in VASP (r²SCAN), 6 runs (73 to 74 atoms): 52 to 429 s each on 32 vCPUs (AMD EPYC).", "single points of a free atom or molecule in VASP, in several spin states (r²SCAN) (1 atoms): 19 s on 16 vCPUs (Intel Xeon).", "a leg of a r²SCAN trajectory in VASP, 3 runs (74 atoms): 1,716 to 3,677 s each on 32 vCPUs (AMD EPYC, Intel Xeon).", "single points in VASP (r²SCAN, r²SCAN+rVV10, PBEsol, RPBE), 2 runs (73 to 74 atoms): 139 to 234 s each on 32 vCPUs (AMD EPYC).", "single points of a free atom or molecule in VASP, in several spin states (r²SCAN, r²SCAN+rVV10, PBEsol, RPBE) (1 atoms): 44 s on 16 vCPUs (Intel Xeon).", "r²SCAN single point in VASP, with Bader's charges by critic2 (74 atoms): 106 s on 32 vCPUs (Intel Xeon).", "single points in VASP (r²SCAN, HSE06), 2 runs (73 to 74 atoms): 730 to 1,490 s each on 32 vCPUs (AMD EPYC).", "single points of a free atom or molecule in VASP, in several spin states (r²SCAN, HSE06) (1 atoms): 64 s on 16 vCPUs (AMD EPYC)."]}